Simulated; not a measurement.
{"formula": "Ti2WFe5B2", "space_group": "P4/mbm", "property": "relaxed structure and formation energy", "method": {"name": "r²SCAN", "program": "dft", "known_error": "On alloys and other crystals with few anions or none in our tests, it missed measured formation enthalpies by 0.05 eV per atom and volumes by 1.5% on average. Its competing phases and elements may have used any of our builds. Put on one zero, their energies agreed within 0.13 meV per atom in nine of ten, but about one magnetic run in fifty ended in another state."}, "notes": ["A learned potential took the relaxation's first steps, and DFT finished it. No distortion of lower symmetry was looked for, except any that an order of spins or orbitals brings, so the crystal may be unstable against one.", "The values with spin–orbit coupling rest on a further run, with no atom moved. All the others leave it out.", "The hull is built from a list of measured and predicted phases of these elements, in the same method. Most of those were relaxed by a learned potential and then loosely by DFT, which in a few left the potential's cell as it was.", "In our tests the cohesive energies of 22 transition metals missed by 0.4 eV per atom on average, and a compound carries its elements' errors in proportion.", "The states at the Fermi level are averaged over about 0.1 eV.", "A label such as Fe1 counts that element's sites, in the structure's order.", "Our list of phases has no other structure of this formula, so none was compared.", "r²SCAN puts the magnetic metals Cr, Fe and Co too low in energy beside many of their compounds, so one that has been made can seem unstable, most of all where that element is among its competing phases. In our tests, the formation energies of CoSb, Co₂P, Zr₂Co, HfCo₂, FeGe, FeSi and Cr₃Si lay about 0.1 to 0.2 eV per atom above measured ones, but those of Pt's alloys with Cr or Fe (CrPt₃, FePt, FePt₃ and Fe₃Pt) lay about as far below."], "structure": {"cell": {"a": 8.649, "c": 2.867}, "sites": [["Ti", "4g", 0.174, 0.674, 0], ["W", "2a", 0, 0, 0], ["Fe", "2c", 0, 0.5, 0.5], ["Fe", "8j", 0.0707, 0.2185, 0.5], ["B", "4g", 0.3802, 0.8802, 0]], "relaxed_in": "r²SCAN", "before_relaxation": {"source": "a calculated one from the Alexandria database", "space_group": "P4/mbm", "cell": {"a": 8.681, "c": 2.905}, "sites": [["Ti", "4g", 0.1741, 0.6741, 0], ["W", "2a", 0, 0, 0], ["Fe", "2c", 0, 0.5, 0.5], ["Fe", "8j", 0.0707, 0.2194, 0.5], ["B", "4g", 0.3805, 0.8805, 0]]}}, "values": {"formation_energy_eV_per_atom": -0.239, "energy_above_hull_meV_per_atom": 161, "cohesive_energy_eV_per_atom": 5.54, "band_gap_eV": 0.0, "states_at_fermi_level_per_eV_per_atom": 0.08, "unenhanced_sommerfeld_coefficient_mJ_per_K2_per_mol_of_atoms": 0.18, "density_g_per_cm3": 8.99, "volume_Å3_per_atom": 10.72, "magnetic_order": "none", "formation_energy_with_spin_orbit_eV_per_atom": -0.238, "band_gap_with_spin_orbit_eV": 0.0, "states_at_fermi_level_with_spin_orbit_per_eV_per_atom": 0.08, "dimensions_of_bonding": 3, "is_polar": false, "nearest_neighbours_Å": {"Fe–B": 2.05, "W–Fe": 2.45, "Ti–B": 2.52}, "neighbours": {"Ti": "3 B (1 at 2.52 and 2 at 2.58 Å), 10 Fe (2 at 2.57, 4 at 2.66 and 4 at 2.72 Å), 2 Ti at 2.87 Å and 2 W at 3.20 Å", "W": "8 Fe at 2.45 Å, 2 W at 2.87 Å and 4 Ti at 3.20 Å", "Fe1": "4 B at 2.05 Å, 6 Fe (4 at 2.51 and 2 at 2.87 Å) and 4 Ti at 2.57 Å", "Fe2": "2 B at 2.05 Å (89° apart), 2 W at 2.45 Å, 6 Fe at 2.51 to 2.87 Å and 4 Ti (2 at 2.66 and 2 at 2.72 Å)", "B": "6 Fe at 2.05 Å and 3 Ti (1 at 2.52 and 2 at 2.58 Å)"}, "lowest_mixture_of_other_formulas": [{"formula": "Fe", "share_of_atoms": 0.313}, {"formula": "TiB2", "space_group": "P6/mmm", "share_of_atoms": 0.3, "formation_energy_eV_per_atom": -1.115, "structure_is_from": "the Materials Project"}, {"formula": "TiFe2", "space_group": "Fd-3m", "share_of_atoms": 0.28, "formation_energy_eV_per_atom": -0.218, "structure_is_by_analogy": true}, {"formula": "TiW15", "space_group": "Pm-3m", "share_of_atoms": 0.107, "formation_energy_eV_per_atom": -0.043, "structure_is_from": "our own calculations"}], "energy_above_that_mixture_meV_per_atom": 161}, "notes_on_the_results": {"notes": ["The formation energy is relative to ω-Ti (lower in r²SCAN than its usual form), bcc W, ferromagnetic bcc Fe and α-rhombohedral B.", "The TiFe₂ in the mixture lies 7 meV per atom below a measured form, which is in space group P6_3/mmc (COD 1539904).", "No lower state came from starting with parallel or opposed spins.", "It has no gap, as the valence and conduction bands overlap, by at least 0.22 eV.", "With spin–orbit coupling it has no gap, as the valence and conduction bands overlap by at least 0.21 eV. Without it there is none, as they overlap by at least 0.22 eV. The two overlaps come from different k-points, so a change in them needn't all be the coupling's."]}, "run_times": {"relaxation_and_ground_state": ["The learned potential PET-OMat, first guess at the structure, which DFT may not use (20 atoms): 8 s on 4 vCPUs (Intel Xeon).", "r²SCAN single point, 4 runs (20 atoms): from 11 s (224 k-points, light settings) to 41 s (384 k-points) on 4 vCPUs (AMD EPYC), summing to 90 s.", "r²SCAN single point, 14 runs (spin-polarised, light settings): from 15 s (20 atoms, 162 k-points) to 48 s (40 atoms, 128 k-points) on 16 vCPUs (AMD EPYC), summing to 6.7 min.", "r²SCAN relaxation, 5 runs: from 10 s (20 atoms, 162 k-points, 5 steps) to 84 s (40 atoms, 72 k-points, spin-polarised, 9 steps) on 16 vCPUs (AMD EPYC), summing to 4.6 min.", "r²SCAN single point, 2 runs (20 atoms, spin-polarised, light settings): 30 s (180 k-points) and 42 s (162 k-points) on 16 vCPUs (AMD EPYC).", "r²SCAN single point with band energies, 2 runs (20 atoms, 224 k-points): 18 s (bands at 133 k-points) and 28 s (bands at 363 k-points) on 16 vCPUs (AMD EPYC).", "r²SCAN single point with band energies (20 atoms, 224 k-points, bands at 12 k-points): 27 s on 4 vCPUs (Intel Xeon).", "r²SCAN single point with density of states (20 atoms, 108 k-points, 864-point k-mesh for the density of states): 11 s on 16 vCPUs (AMD EPYC).", "r²SCAN+SOC single point with density of states (20 atoms, 108 k-points, 864-point k-mesh for the density of states): 49 s on 16 vCPUs (AMD EPYC).", "r²SCAN+SOC single point with band energies (20 atoms, 108 k-points, bands at 11 k-points): 27 s on 16 vCPUs (AMD EPYC).", "Together these used 4.1 vCPU-hours."]}}